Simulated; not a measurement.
{"material": "amorphous Lu₀.₈Sc₀.₂O₁.₅ on GaN", "family": "amorphous insulators on GaN and silicon carbide", "design": {"channel": "GaN", "host": "Lu", "guest": "Sc", "share": 0.2, "nitrogen": 0}, "what": "one periodic stack of amorphous Lu₀.₈Sc₀.₂O₁.₅ and GaN(0001), with two interfaces", "formula": "Ga120Lu32Sc8H18N120O69", "method": "Quenched from the melt with the learned potential PET-MAD, and partly relaxed in r²SCAN with the channel's inner planes held. The barriers use this stack's line-up, HSE06 edges for the channel, and dielectric-dependent PBE0 edges for the vibrating glass. The channel is two mirrored halves, whose backs are capped with hydrogen and face each other across a gap.", "check_against_measurements": {"summary": "Barriers for holes were compared with 18 photoemission values from three groups, mostly of simple oxides on GaN. A change of insulator within one group's values was 0.63 eV off, against 1.03 eV for predicting no change, but among the metal oxides alone it was hardly better than predicting no change. Barriers for electrons failed the same check (1.6 eV off, no better than no change), and oxynitrides, the interface's own dipole and the other properties are unchecked.", "properties": {"barrier for holes": {"bar": "missed, with an error in a change of 0.63 eV, where 0.5 was allowed and predicting no change gives 1.03", "least_change_taken_as_resolved": "0.65 eV"}}, "failed": {"barrier for electrons": "an error in a change of 1.63 eV, against a bar of 0.50 and 1.60 for predicting no change"}}, "known_limit": "Against 12 measured cases on GaN and SiC, ten of this method's conduction edges were within about 0.8 eV, as often high as low. MgO's was about 3 eV too low, and that of an oxide of Al and Ti 1.5 eV too high. So a change in the barrier for electrons between insulators was no better than predicting none.", "caveats": ["By our own rule, a cell is partly crystallised if its cations' strongest Bragg peak is over half a perfect crystal's. Glassy ones have 0.15 to 0.4 of it, and some lie between.", "The hybrid's gaps of these glasses can miss those of real films by about 2 eV either way. Silica's is 9.9 eV against a measured 8.9 (Afanas'ev and Stesmans, 2000), and MgO's barriers on GaN are 2.3 eV for holes and 0.1 for electrons, against a measured 1.2 and 2.8 (Supardan and colleagues, 2019)."], "quench_ps": 13.8, "partly_crystallised": false, "strongest_bragg_peak_of_the_cations": 0.429, "barriers_ev": {"electrons": 0.955, "holes": 1.655}, "r2scan_gap_at_one_k_point_ev": 2.429, "largest_force_left_ev_angstrom": 0.05, "structure_from_learned_potential": {"lattice_angstrom": [[9.567, 5.524, 0.0], [-9.567, 5.524, 0.0], [0.0, 0.0, 44.898]], "sites_fractional": [["Ga", 0.9975, 0.499, 0.6218], ["Ga", 0.1656, 0.8307, 0.6248], ["Ga", 0.9961, 0.9968, 0.626], ["Ga", 0.1643, 0.3266, 0.6252], ["Ga", 0.331, 0.6642, 0.6241], ["Ga", 0.3313, 0.1617, 0.6259], ["Ga", 0.498, 0.4984, 0.6252], ["Ga", 0.6612, 0.829, 0.6258], ["Ga", 0.4952, 0.996, 0.6252], ["Ga", 0.6674, 0.3386, 0.6251], ["Ga", 0.8283, 0.6693, 0.6211], ["Ga", 0.8343, 0.1648, 0.6251], ["N", 0.1664, 0.6661, 0.6097], ["N", 0.332, 0.9983, 0.6103], ["N", 0.1638, 0.1617, 0.611], ["N", 0.329, 0.4958, 0.6108], ["N", 0.497, 0.8316, 0.6106], ["N", 0.4974, 0.3307, 0.6113], ["N", 0.6588, 0.6644, 0.6091], ["N", 0.8296, 0.9958, 0.6112], ["N", 0.6654, 0.1668, 0.6122], ["N", 0.8311, 0.5011, 0.6092], ["N", 0.0009, 0.8348, 0.6102], ["N", 0.9993, 0.3306, 0.6103], ["Ga", 0.1673, 0.6673, 0.5666], ["Ga", 0.3334, 0.0002, 0.5672], ["Ga", 0.1664, 0.1658, 0.5675], ["Ga", 0.3328, 0.4993, 0.5673], ["Ga", 0.5, 0.8333, 0.5672], ["Ga", 0.4995, 0.3329, 0.5675], ["Ga", 0.6647, 0.6663, 0.5664], ["Ga", 0.8329, 0.9991, 0.5675], ["Ga", 0.6665, 0.1667, 0.5678], ["Ga", 0.8326, 0.4997, 0.5662], ["Ga", 0.0011, 0.8345, 0.567], ["Ga", 0.0003, 0.3325, 0.5669], ["N", 0.0, 0.5, 0.5528], ["N", 0.1667, 0.8333, 0.5528], ["N", 0.0, 0.0, 0.5528], ["N", 0.1667, 0.3333, 0.5528], ["N", 0.3333, 0.6667, 0.5528], ["N", 0.3333, 0.1667, 0.5528], ["N", 0.5, 0.5, 0.5528], ["N", 0.6667, 0.8333, 0.5528], ["N", 0.5, 0.0, 0.5528], ["N", 0.6667, 0.3333, 0.5528], ["N", 0.8333, 0.6667, 0.5528], ["N", 0.8333, 0.1667, 0.5528], ["Ga", 0.0, 0.5, 0.5092], ["Ga", 0.1667, 0.8333, 0.5092], ["Ga", 0.0, 0.0, 0.5092], ["Ga", 0.1667, 0.3333, 0.5092], ["Ga", 0.3333, 0.6667, 0.5092], ["Ga", 0.3333, 0.1667, 0.5092], ["Ga", 0.5, 0.5, 0.5092], ["Ga", 0.6667, 0.8333, 0.5092], ["Ga", 0.5, 0.0, 0.5092], ["Ga", 0.6667, 0.3333, 0.5092], ["Ga", 0.8333, 0.6667, 0.5092], ["Ga", 0.8333, 0.1667, 0.5092], ["N", 0.1667, 0.6667, 0.495], ["N", 0.3333, 1.0, 0.495], ["N", 0.1667, 0.1667, 0.495], ["N", 0.3333, 0.5, 0.495], ["N", 0.5, 0.8333, 0.495], ["N", 0.5, 0.3333, 0.495], ["N", 0.6667, 0.6667, 0.495], ["N", 0.8333, 1.0, 0.495], ["N", 0.6667, 0.1667, 0.495], ["N", 0.8333, 0.5, 0.495], ["N", 0.0, 0.8333, 0.495], ["N", 1.0, 0.3333, 0.495], ["Ga", 0.1667, 0.6667, 0.4514], ["Ga", 0.3333, 1.0, 0.4514], ["Ga", 0.1667, 0.1667, 0.4514], ["Ga", 0.3333, 0.5, 0.4514], ["Ga", 0.5, 0.8333, 0.4514], ["Ga", 0.5, 0.3333, 0.4514], ["Ga", 0.6667, 0.6667, 0.4514], ["Ga", 0.8333, 1.0, 0.4514], ["Ga", 0.6667, 0.1667, 0.4514], ["Ga", 0.8333, 0.5, 0.4514], ["Ga", 0.0, 0.8333, 0.4514], ["Ga", 1.0, 0.3333, 0.4514], ["N", 0.0, 0.5, 0.4371], ["N", 0.1667, 0.8333, 0.4371], ["N", 0.0, 0.0, 0.4371], ["N", 0.1667, 0.3333, 0.4371], ["N", 0.3333, 0.6667, 0.4371], ["N", 0.3333, 0.1667, 0.4371], ["N", 0.5, 0.5, 0.4371], ["N", 0.6667, 0.8333, 0.4371], ["N", 0.5, 0.0, 0.4371], ["N", 0.6667, 0.3333, 0.4371], ["N", 0.8333, 0.6667, 0.4371], ["N", 0.8333, 0.1667, 0.4371], ["Ga", 0.0, 0.5, 0.3935], ["Ga", 0.1667, 0.8333, 0.3935], ["Ga", 0.0, 0.0, 0.3935], ["Ga", 0.1667, 0.3333, 0.3935], ["Ga", 0.3333, 0.6667, 0.3935], ["Ga", 0.3333, 0.1667, 0.3935], ["Ga", 0.5, 0.5, 0.3935], ["Ga", 0.6667, 0.8333, 0.3935], ["Ga", 0.5, 0.0, 0.3935], ["Ga", 0.6667, 0.3333, 0.3935], ["Ga", 0.8333, 0.6667, 0.3935], ["Ga", 0.8333, 0.1667, 0.3935], ["N", 0.1667, 0.6667, 0.3793], ["N", 0.3333, 1.0, 0.3793], ["N", 0.1667, 0.1667, 0.3793], ["N", 0.3333, 0.5, 0.3793], ["N", 0.5, 0.8333, 0.3793], ["N", 0.5, 0.3333, 0.3793], ["N", 0.6667, 0.6667, 0.3793], ["N", 0.8333, 1.0, 0.3793], ["N", 0.6667, 0.1667, 0.3793], ["N", 0.8333, 0.5, 0.3793], ["N", 0.0, 0.8333, 0.3793], ["N", 1.0, 0.3333, 0.3793], ["H", 0.3333, 1.0, 0.3566], ["H", 0.1667, 0.1667, 0.3566], ["H", 0.3333, 0.5, 0.3566], ["H", 0.5, 0.8333, 0.3566], ["H", 0.6667, 0.6667, 0.3566], ["H", 0.6667, 0.1667, 0.3566], ["H", 0.8333, 0.5, 0.3566], ["H", 0.0, 0.8333, 0.3566], ["H", 1.0, 0.3333, 0.3566], ["Ga", 0.0031, 0.5001, 0.0013], ["Ga", 0.1638, 0.8307, 0.9986], ["Ga", 0.0017, 0.0035, 0.0005], ["Ga", 0.1702, 0.3353, 0.9995], ["Ga", 0.3358, 0.6726, 0.0009], ["Ga", 0.3373, 0.1723, 0.0009], ["Ga", 0.5059, 0.5039, 0.001], ["Ga", 0.6699, 0.8359, 0.9996], ["Ga", 0.5016, 0.0006, 0.0002], ["Ga", 0.6692, 0.3384, 0.0002], ["Ga", 0.8345, 0.6656, 0.0012], ["Ga", 0.8327, 0.1676, 0.0014], ["N", 0.1678, 0.6683, 0.0149], ["N", 0.3324, 0.9993, 0.0131], ["N", 0.1694, 0.17, 0.0143], ["N", 0.336, 0.5032, 0.0138], ["N", 0.5046, 0.8371, 0.0146], ["N", 0.503, 0.3371, 0.0154], ["N", 0.6708, 0.671, 0.0148], ["N", 0.835, 0.0022, 0.0148], ["N", 0.6656, 0.1693, 0.0144], ["N", 0.836, 0.5005, 0.015], ["N", 0.0009, 0.835, 0.0142], ["N", 0.0034, 0.3332, 0.0146], ["Ga", 0.1669, 0.6672, 0.058], ["Ga", 0.3329, 0.9994, 0.0573], ["Ga", 0.1669, 0.1672, 0.0578], ["Ga", 0.3335, 0.5002, 0.0575], ["Ga", 0.5011, 0.834, 0.0579], ["Ga", 0.5006, 0.3339, 0.0583], ["Ga", 0.6674, 0.6676, 0.058], ["Ga", 0.8335, 0.9999, 0.0579], ["Ga", 0.6663, 0.1671, 0.0579], ["Ga", 0.8335, 0.4999, 0.0582], ["Ga", 0.0005, 0.8336, 0.0576], ["Ga", 0.0008, 0.3332, 0.0579], ["N", 0.0, 0.5, 0.0721], ["N", 0.1667, 0.8333, 0.0721], ["N", 0.0, 0.0, 0.0721], ["N", 0.1667, 0.3333, 0.0721], ["N", 0.3333, 0.6667, 0.0721], ["N", 0.3333, 0.1667, 0.0721], ["N", 0.5, 0.5, 0.0721], ["N", 0.6667, 0.8333, 0.0721], ["N", 0.5, 0.0, 0.0721], ["N", 0.6667, 0.3333, 0.0721], ["N", 0.8333, 0.6667, 0.0721], ["N", 0.8333, 0.1667, 0.0721], ["Ga", 0.0, 0.5, 0.1157], ["Ga", 0.1667, 0.8333, 0.1157], ["Ga", 0.0, 0.0, 0.1157], ["Ga", 0.1667, 0.3333, 0.1157], ["Ga", 0.3333, 0.6667, 0.1157], ["Ga", 0.3333, 0.1667, 0.1157], ["Ga", 0.5, 0.5, 0.1157], ["Ga", 0.6667, 0.8333, 0.1157], ["Ga", 0.5, 0.0, 0.1157], ["Ga", 0.6667, 0.3333, 0.1157], ["Ga", 0.8333, 0.6667, 0.1157], ["Ga", 0.8333, 0.1667, 0.1157], ["N", 0.1667, 0.6667, 0.13], ["N", 0.3333, 1.0, 0.13], ["N", 0.1667, 0.1667, 0.13], ["N", 0.3333, 0.5, 0.13], ["N", 0.5, 0.8333, 0.13], ["N", 0.5, 0.3333, 0.13], ["N", 0.6667, 0.6667, 0.13], ["N", 0.8333, 1.0, 0.13], ["N", 0.6667, 0.1667, 0.13], ["N", 0.8333, 0.5, 0.13], ["N", 0.0, 0.8333, 0.13], ["N", 1.0, 0.3333, 0.13], ["Ga", 0.1667, 0.6667, 0.1735], ["Ga", 0.3333, 1.0, 0.1735], ["Ga", 0.1667, 0.1667, 0.1735], ["Ga", 0.3333, 0.5, 0.1735], ["Ga", 0.5, 0.8333, 0.1735], ["Ga", 0.5, 0.3333, 0.1735], ["Ga", 0.6667, 0.6667, 0.1735], ["Ga", 0.8333, 1.0, 0.1735], ["Ga", 0.6667, 0.1667, 0.1735], ["Ga", 0.8333, 0.5, 0.1735], ["Ga", 0.0, 0.8333, 0.1735], ["Ga", 1.0, 0.3333, 0.1735], ["N", 0.0, 0.5, 0.1878], ["N", 0.1667, 0.8333, 0.1878], ["N", 0.0, 0.0, 0.1878], ["N", 0.1667, 0.3333, 0.1878], ["N", 0.3333, 0.6667, 0.1878], ["N", 0.3333, 0.1667, 0.1878], ["N", 0.5, 0.5, 0.1878], ["N", 0.6667, 0.8333, 0.1878], ["N", 0.5, 0.0, 0.1878], ["N", 0.6667, 0.3333, 0.1878], ["N", 0.8333, 0.6667, 0.1878], ["N", 0.8333, 0.1667, 0.1878], ["Ga", 0.0, 0.5, 0.2314], ["Ga", 0.1667, 0.8333, 0.2314], ["Ga", 0.0, 0.0, 0.2314], ["Ga", 0.1667, 0.3333, 0.2314], ["Ga", 0.3333, 0.6667, 0.2314], ["Ga", 0.3333, 0.1667, 0.2314], ["Ga", 0.5, 0.5, 0.2314], ["Ga", 0.6667, 0.8333, 0.2314], ["Ga", 0.5, 0.0, 0.2314], ["Ga", 0.6667, 0.3333, 0.2314], ["Ga", 0.8333, 0.6667, 0.2314], ["Ga", 0.8333, 0.1667, 0.2314], ["N", 0.1667, 0.6667, 0.2456], ["N", 0.3333, 1.0, 0.2456], ["N", 0.1667, 0.1667, 0.2456], ["N", 0.3333, 0.5, 0.2456], ["N", 0.5, 0.8333, 0.2456], ["N", 0.5, 0.3333, 0.2456], ["N", 0.6667, 0.6667, 0.2456], ["N", 0.8333, 1.0, 0.2456], ["N", 0.6667, 0.1667, 0.2456], ["N", 0.8333, 0.5, 0.2456], ["N", 0.0, 0.8333, 0.2456], ["N", 1.0, 0.3333, 0.2456], ["H", 0.3333, 1.0, 0.2684], ["H", 0.1667, 0.1667, 0.2684], ["H", 0.3333, 0.5, 0.2684], ["H", 0.5, 0.8333, 0.2684], ["H", 0.6667, 0.6667, 0.2684], ["H", 0.6667, 0.1667, 0.2684], ["H", 0.8333, 0.5, 0.2684], ["H", 0.0, 0.8333, 0.2684], ["H", 1.0, 0.3333, 0.2684], ["O", 0.7457, 0.8795, 0.8981], ["O", 0.8891, 0.1337, 0.8417], ["Lu", 0.6513, 0.4942, 0.9293], ["Lu", 0.2507, 0.2413, 0.7627], ["O", 0.3439, 0.7025, 0.7873], ["Lu", 0.4638, 0.1096, 0.7519], ["O", 0.0083, 0.0059, 0.9595], ["Sc", 0.4212, 0.8629, 0.8125], ["O", 0.3199, 0.9272, 0.8384], ["O", 0.6188, 0.2529, 0.9009], ["O", 0.8584, 0.158, 0.9021], ["Lu", 0.3354, 0.8299, 0.6942], ["O", 0.653, 0.6691, 0.7186], ["O", 0.8791, 0.2435, 0.786], ["O", 0.1594, 0.1564, 0.7205], ["O", 0.179, 0.3458, 0.9571], ["O", 0.1559, 0.3113, 0.667], ["O", 0.181, 0.838, 0.6654], ["O", 0.1453, 0.8006, 0.9578], ["Lu", 0.0572, 0.3127, 0.8151], ["O", 0.5402, 0.0244, 0.7858], ["O", 0.5123, 0.9248, 0.8983], ["O", 0.034, 0.6808, 0.8449], ["O", 0.3288, 0.6603, 0.666], ["O", 0.0983, 0.1158, 0.7969], ["Lu", 0.9705, 0.1466, 0.6991], ["O", 0.9596, 0.7633, 0.7853], ["Lu", 0.9259, 0.5616, 0.8078], ["Lu", 0.4221, 0.5745, 0.8101], ["Lu", 0.5304, 0.7464, 0.8825], ["O", 0.3348, 0.0362, 0.9129], ["O", 0.842, 0.6478, 0.9047], ["O", 0.5232, 0.5249, 0.9602], ["Lu", 0.3191, 0.8241, 0.9285], ["O", 0.6467, 0.8078, 0.6664], ["O", 0.659, 0.1969, 0.7297], ["O", 0.9977, 0.3368, 0.7204], ["Lu", 0.6662, 0.172, 0.6837], ["Lu", 0.2173, 0.0376, 0.8252], ["O", 0.3182, 0.6381, 0.9008], ["O", 0.4576, 0.7739, 0.7242], ["Sc", 0.732, 0.0956, 0.8083], ["Lu", 0.0445, 0.723, 0.7449], ["O", 0.488, 0.5165, 0.9007], ["Lu", 0.3427, 0.3224, 0.6933], ["Lu", 0.1305, 0.5754, 0.8694], ["O", 0.1576, 0.6482, 0.7175], ["O", 0.2342, 0.4545, 0.8451], ["Lu", 0.3558, 0.5269, 0.938], ["Sc", 0.999, 0.7814, 0.8766], ["Lu", 0.8619, 0.5552, 0.6851], ["Sc", 0.5046, 0.1682, 0.9398], ["Sc", 0.8113, 0.819, 0.6912], ["Sc", 0.9899, 0.6274, 0.9344], ["Lu", 0.6388, 0.8237, 0.75], ["Lu", 0.6396, 0.5107, 0.7505], ["Lu", 0.4596, 0.0703, 0.8738], ["O", 0.8328, 0.6512, 0.9596], ["Lu", 0.9156, 0.9191, 0.8021], ["O", 0.4803, 0.492, 0.666], ["Lu", 0.2446, 0.5722, 0.7512], ["O", 0.2833, 0.9498, 0.7285], ["O", 0.837, 0.1661, 0.6664], ["O", 0.361, 0.1879, 0.854], ["O", 0.6373, 0.1822, 0.8404], ["O", 0.4941, 0.9955, 0.6668], ["O", 0.3538, 0.1913, 0.9601], ["O", 0.8159, 0.9629, 0.722], ["O", 0.0011, 0.4882, 0.9604], ["O", 0.0017, 0.9335, 0.8456], ["O", 0.69, 0.3586, 0.6668], ["Lu", 0.141, 0.481, 0.6871], ["O", 0.5073, 0.0027, 0.9579], ["O", 0.9739, 0.4482, 0.9011], ["O", 0.1295, 0.735, 0.9006], ["O", 0.9708, 0.7926, 0.7104], ["O", 0.8127, 0.6795, 0.6612], ["O", 0.4536, 0.3154, 0.7375], ["O", 0.5752, 0.6293, 0.776], ["O", 0.4977, 0.7663, 0.8381], ["O", 0.9843, 0.9913, 0.668], ["O", 0.7386, 0.9303, 0.7916], ["Sc", 0.4902, 0.6513, 0.6909], ["O", 0.3479, 0.6897, 0.9602], ["Lu", 0.8507, 0.8307, 0.935], ["Lu", 0.5427, 0.3016, 0.8192], ["O", 0.3712, 0.1655, 0.79], ["O", 0.0159, 0.9402, 0.9033], ["O", 0.0401, 0.5441, 0.7726], ["O", 0.3146, 0.4853, 0.7157], ["Lu", 0.8138, 0.2818, 0.8724], ["Lu", 0.1819, 0.0997, 0.929], ["Lu", 0.153, 0.9802, 0.6925], ["O", 0.9966, 0.5083, 0.6625], ["O", 0.1489, 0.2225, 0.895], ["O", 0.4942, 0.4529, 0.8333], ["O", 0.69, 0.8505, 0.9586], ["O", 0.8349, 0.5267, 0.7323], ["Lu", 0.6876, 0.0056, 0.931], ["O", 0.7125, 0.4242, 0.7895], ["Sc", 0.9425, 0.0537, 0.8785], ["O", 0.2394, 0.4104, 0.7819], ["Lu", 0.9919, 0.3175, 0.9352], ["Lu", 0.3401, 0.3667, 0.8692], ["Lu", 0.8594, 0.3531, 0.7497], ["O", 0.9604, 0.4179, 0.8382], ["O", 0.6551, 0.3463, 0.9592], ["O", 0.3183, 0.1522, 0.6669], ["O", 0.8245, 0.1699, 0.9607]]}, "structure_after_r2scan": {"lattice_angstrom": [[9.567, 5.524, 0.0], [-9.567, 5.524, 0.0], [0.0, 0.0, 44.898]], "sites_fractional": [["Ga", 0.9987, 0.501, 0.6215], ["Ga", 0.1669, 0.8328, 0.6247], ["Ga", 0.9971, 0.9988, 0.6258], ["Ga", 0.1651, 0.3284, 0.6253], ["Ga", 0.3322, 0.6662, 0.624], ["Ga", 0.3322, 0.1638, 0.6257], ["Ga", 0.4985, 0.5, 0.625], ["Ga", 0.6625, 0.8308, 0.6256], ["Ga", 0.4965, 0.9985, 0.6251], ["Ga", 0.6685, 0.3407, 0.6251], ["Ga", 0.8295, 0.671, 0.6212], ["Ga", 0.835, 0.166, 0.6249], ["N", 0.1677, 0.668, 0.6096], ["N", 0.3333, 0.0003, 0.6103], ["N", 0.1648, 0.1634, 0.611], ["N", 0.3298, 0.4976, 0.6107], ["N", 0.4985, 0.834, 0.6107], ["N", 0.4985, 0.3326, 0.6113], ["N", 0.66, 0.6658, 0.6091], ["N", 0.8308, 0.9974, 0.6111], ["N", 0.6666, 0.169, 0.6121], ["N", 0.8321, 0.5031, 0.6092], ["N", 0.002, 0.8365, 0.6103], ["N", 0.0003, 0.3322, 0.6104], ["Ga", 0.1676, 0.6677, 0.5666], ["Ga", 0.3336, 0.0004, 0.5672], ["Ga", 0.1664, 0.166, 0.5675], ["Ga", 0.3327, 0.4995, 0.5673], ["Ga", 0.5002, 0.8337, 0.5673], ["Ga", 0.4996, 0.3332, 0.5676], ["Ga", 0.6649, 0.6665, 0.5665], ["Ga", 0.833, 0.9992, 0.5675], ["Ga", 0.6666, 0.167, 0.5678], ["Ga", 0.8326, 0.5, 0.5663], ["Ga", 0.0013, 0.8348, 0.567], ["Ga", 0.0004, 0.3326, 0.567], ["N", 0.0, 0.5, 0.5528], ["N", 0.1667, 0.8333, 0.5528], ["N", 0.0, 0.0, 0.5528], ["N", 0.1667, 0.3333, 0.5528], ["N", 0.3333, 0.6667, 0.5528], ["N", 0.3333, 0.1667, 0.5528], ["N", 0.5, 0.5, 0.5528], ["N", 0.6667, 0.8333, 0.5528], ["N", 0.5, 0.0, 0.5528], ["N", 0.6667, 0.3333, 0.5528], ["N", 0.8333, 0.6667, 0.5528], ["N", 0.8333, 0.1667, 0.5528], ["Ga", 0.0, 0.5, 0.5092], ["Ga", 0.1667, 0.8333, 0.5092], ["Ga", 0.0, 0.0, 0.5092], ["Ga", 0.1667, 0.3333, 0.5092], ["Ga", 0.3333, 0.6667, 0.5092], ["Ga", 0.3333, 0.1667, 0.5092], ["Ga", 0.5, 0.5, 0.5092], ["Ga", 0.6667, 0.8333, 0.5092], ["Ga", 0.5, 0.0, 0.5092], ["Ga", 0.6667, 0.3333, 0.5092], ["Ga", 0.8333, 0.6667, 0.5092], ["Ga", 0.8333, 0.1667, 0.5092], ["N", 0.1667, 0.6667, 0.495], ["N", 0.3333, 1.0, 0.495], ["N", 0.1667, 0.1667, 0.495], ["N", 0.3333, 0.5, 0.495], ["N", 0.5, 0.8333, 0.495], ["N", 0.5, 0.3333, 0.495], ["N", 0.6667, 0.6667, 0.495], ["N", 0.8333, 1.0, 0.495], ["N", 0.6667, 0.1667, 0.495], ["N", 0.8333, 0.5, 0.495], ["N", 0.0, 0.8333, 0.495], ["N", 1.0, 0.3333, 0.495], ["Ga", 0.1667, 0.6667, 0.4514], ["Ga", 0.3333, 1.0, 0.4514], ["Ga", 0.1667, 0.1667, 0.4514], ["Ga", 0.3333, 0.5, 0.4514], ["Ga", 0.5, 0.8333, 0.4514], ["Ga", 0.5, 0.3333, 0.4514], ["Ga", 0.6667, 0.6667, 0.4514], ["Ga", 0.8333, 1.0, 0.4514], ["Ga", 0.6667, 0.1667, 0.4514], ["Ga", 0.8333, 0.5, 0.4514], ["Ga", 0.0, 0.8333, 0.4514], ["Ga", 1.0, 0.3333, 0.4514], ["N", 0.0, 0.5, 0.4371], ["N", 0.1667, 0.8333, 0.4371], ["N", 0.0, 0.0, 0.4371], ["N", 0.1667, 0.3333, 0.4371], ["N", 0.3333, 0.6667, 0.4371], ["N", 0.3333, 0.1667, 0.4371], ["N", 0.5, 0.5, 0.4371], ["N", 0.6667, 0.8333, 0.4371], ["N", 0.5, 0.0, 0.4371], ["N", 0.6667, 0.3333, 0.4371], ["N", 0.8333, 0.6667, 0.4371], ["N", 0.8333, 0.1667, 0.4371], ["Ga", 0.0, 0.5, 0.3935], ["Ga", 0.1667, 0.8333, 0.3935], ["Ga", 0.0, 0.0, 0.3935], ["Ga", 0.1667, 0.3333, 0.3935], ["Ga", 0.3333, 0.6667, 0.3935], ["Ga", 0.3333, 0.1667, 0.3935], ["Ga", 0.5, 0.5, 0.3935], ["Ga", 0.6667, 0.8333, 0.3935], ["Ga", 0.5, 0.0, 0.3935], ["Ga", 0.6667, 0.3333, 0.3935], ["Ga", 0.8333, 0.6667, 0.3935], ["Ga", 0.8333, 0.1667, 0.3935], ["N", 0.1667, 0.6667, 0.3793], ["N", 0.3333, 1.0, 0.3793], ["N", 0.1667, 0.1667, 0.3793], ["N", 0.3333, 0.5, 0.3793], ["N", 0.5, 0.8333, 0.3793], ["N", 0.5, 0.3333, 0.3793], ["N", 0.6667, 0.6667, 0.3793], ["N", 0.8333, 1.0, 0.3793], ["N", 0.6667, 0.1667, 0.3793], ["N", 0.8333, 0.5, 0.3793], ["N", 0.0, 0.8333, 0.3793], ["N", 1.0, 0.3333, 0.3793], ["H", 0.3333, 1.0, 0.3566], ["H", 0.1667, 0.1667, 0.3566], ["H", 0.3333, 0.5, 0.3566], ["H", 0.5, 0.8333, 0.3566], ["H", 0.6667, 0.6667, 0.3566], ["H", 0.6667, 0.1667, 0.3566], ["H", 0.8333, 0.5, 0.3566], ["H", 0.0, 0.8333, 0.3566], ["H", 1.0, 0.3333, 0.3566], ["Ga", 0.0025, 0.4982, 0.0012], ["Ga", 0.1632, 0.8284, 0.9989], ["Ga", 0.0008, 0.0008, 0.0007], ["Ga", 0.1696, 0.3336, 0.9994], ["Ga", 0.3357, 0.6708, 0.0008], ["Ga", 0.3356, 0.1702, 0.0018], ["Ga", 0.5058, 0.5011, 1.0], ["Ga", 0.6693, 0.8338, 0.9999], ["Ga", 0.5016, 0.9989, 0.0003], ["Ga", 0.6689, 0.3363, 0.0002], ["Ga", 0.8341, 0.6631, 0.0008], ["Ga", 0.8324, 0.1659, 0.0015], ["N", 0.1678, 0.6661, 0.0149], ["N", 0.3322, 0.9976, 0.0133], ["N", 0.1676, 0.1679, 0.0145], ["N", 0.3364, 0.5013, 0.0134], ["N", 0.5042, 0.8354, 0.0146], ["N", 0.5027, 0.3356, 0.0154], ["N", 0.6699, 0.6681, 0.0144], ["N", 0.8345, 0.0001, 0.0149], ["N", 0.6655, 0.1675, 0.0145], ["N", 0.8359, 0.4988, 0.0149], ["N", 0.0001, 0.8325, 0.0142], ["N", 0.003, 0.3316, 0.0145], ["Ga", 0.1668, 0.6669, 0.0579], ["Ga", 0.3329, 0.9991, 0.0573], ["Ga", 0.1665, 0.1671, 0.0579], ["Ga", 0.3337, 0.5, 0.0573], ["Ga", 0.501, 0.8339, 0.0579], ["Ga", 0.5007, 0.3341, 0.0582], ["Ga", 0.6671, 0.6671, 0.0577], ["Ga", 0.8334, 0.9997, 0.0579], ["Ga", 0.6662, 0.167, 0.0578], ["Ga", 0.8335, 0.4997, 0.0581], ["Ga", 0.0002, 0.8331, 0.0576], ["Ga", 0.0008, 0.3332, 0.0579], ["N", 0.0, 0.5, 0.0721], ["N", 0.1667, 0.8333, 0.0721], ["N", 0.0, 0.0, 0.0721], ["N", 0.1667, 0.3333, 0.0721], ["N", 0.3333, 0.6667, 0.0721], ["N", 0.3333, 0.1667, 0.0721], ["N", 0.5, 0.5, 0.0721], ["N", 0.6667, 0.8333, 0.0721], ["N", 0.5, 0.0, 0.0721], ["N", 0.6667, 0.3333, 0.0721], ["N", 0.8333, 0.6667, 0.0721], ["N", 0.8333, 0.1667, 0.0721], ["Ga", 0.0, 0.5, 0.1157], ["Ga", 0.1667, 0.8333, 0.1157], ["Ga", 0.0, 0.0, 0.1157], ["Ga", 0.1667, 0.3333, 0.1157], ["Ga", 0.3333, 0.6667, 0.1157], ["Ga", 0.3333, 0.1667, 0.1157], ["Ga", 0.5, 0.5, 0.1157], ["Ga", 0.6667, 0.8333, 0.1157], ["Ga", 0.5, 0.0, 0.1157], ["Ga", 0.6667, 0.3333, 0.1157], ["Ga", 0.8333, 0.6667, 0.1157], ["Ga", 0.8333, 0.1667, 0.1157], ["N", 0.1667, 0.6667, 0.13], ["N", 0.3333, 1.0, 0.13], ["N", 0.1667, 0.1667, 0.13], ["N", 0.3333, 0.5, 0.13], ["N", 0.5, 0.8333, 0.13], ["N", 0.5, 0.3333, 0.13], ["N", 0.6667, 0.6667, 0.13], ["N", 0.8333, 1.0, 0.13], ["N", 0.6667, 0.1667, 0.13], ["N", 0.8333, 0.5, 0.13], ["N", 0.0, 0.8333, 0.13], ["N", 1.0, 0.3333, 0.13], ["Ga", 0.1667, 0.6667, 0.1735], ["Ga", 0.3333, 1.0, 0.1735], ["Ga", 0.1667, 0.1667, 0.1735], ["Ga", 0.3333, 0.5, 0.1735], ["Ga", 0.5, 0.8333, 0.1735], ["Ga", 0.5, 0.3333, 0.1735], ["Ga", 0.6667, 0.6667, 0.1735], ["Ga", 0.8333, 1.0, 0.1735], ["Ga", 0.6667, 0.1667, 0.1735], ["Ga", 0.8333, 0.5, 0.1735], ["Ga", 0.0, 0.8333, 0.1735], ["Ga", 1.0, 0.3333, 0.1735], ["N", 0.0, 0.5, 0.1878], ["N", 0.1667, 0.8333, 0.1878], ["N", 0.0, 0.0, 0.1878], ["N", 0.1667, 0.3333, 0.1878], ["N", 0.3333, 0.6667, 0.1878], ["N", 0.3333, 0.1667, 0.1878], ["N", 0.5, 0.5, 0.1878], ["N", 0.6667, 0.8333, 0.1878], ["N", 0.5, 0.0, 0.1878], ["N", 0.6667, 0.3333, 0.1878], ["N", 0.8333, 0.6667, 0.1878], ["N", 0.8333, 0.1667, 0.1878], ["Ga", 0.0, 0.5, 0.2314], ["Ga", 0.1667, 0.8333, 0.2314], ["Ga", 0.0, 0.0, 0.2314], ["Ga", 0.1667, 0.3333, 0.2314], ["Ga", 0.3333, 0.6667, 0.2314], ["Ga", 0.3333, 0.1667, 0.2314], ["Ga", 0.5, 0.5, 0.2314], ["Ga", 0.6667, 0.8333, 0.2314], ["Ga", 0.5, 0.0, 0.2314], ["Ga", 0.6667, 0.3333, 0.2314], ["Ga", 0.8333, 0.6667, 0.2314], ["Ga", 0.8333, 0.1667, 0.2314], ["N", 0.1667, 0.6667, 0.2456], ["N", 0.3333, 1.0, 0.2456], ["N", 0.1667, 0.1667, 0.2456], ["N", 0.3333, 0.5, 0.2456], ["N", 0.5, 0.8333, 0.2456], ["N", 0.5, 0.3333, 0.2456], ["N", 0.6667, 0.6667, 0.2456], ["N", 0.8333, 1.0, 0.2456], ["N", 0.6667, 0.1667, 0.2456], ["N", 0.8333, 0.5, 0.2456], ["N", 0.0, 0.8333, 0.2456], ["N", 1.0, 0.3333, 0.2456], ["H", 0.3333, 1.0, 0.2684], ["H", 0.1667, 0.1667, 0.2684], ["H", 0.3333, 0.5, 0.2684], ["H", 0.5, 0.8333, 0.2684], ["H", 0.6667, 0.6667, 0.2684], ["H", 0.6667, 0.1667, 0.2684], ["H", 0.8333, 0.5, 0.2684], ["H", 0.0, 0.8333, 0.2684], ["H", 1.0, 0.3333, 0.2684], ["O", 0.7443, 0.8776, 0.8982], ["O", 0.8921, 0.1437, 0.8422], ["Lu", 0.6447, 0.4795, 0.9262], ["Lu", 0.2507, 0.2433, 0.7628], ["O", 0.368, 0.7161, 0.7858], ["Lu", 0.4639, 0.1136, 0.7516], ["O", 0.0045, 0.9985, 0.9597], ["Sc", 0.4363, 0.8694, 0.8131], ["O", 0.3293, 0.9292, 0.8384], ["O", 0.5889, 0.2729, 0.9019], ["O", 0.8537, 0.154, 0.9021], ["Lu", 0.3373, 0.8329, 0.694], ["O", 0.6534, 0.6703, 0.7186], ["O", 0.8875, 0.2495, 0.7853], ["O", 0.1595, 0.1587, 0.7205], ["O", 0.1764, 0.3409, 0.9569], ["O", 0.1574, 0.3138, 0.667], ["O", 0.1825, 0.8411, 0.6653], ["O", 0.1441, 0.7956, 0.9583], ["Lu", 0.0655, 0.3156, 0.8144], ["O", 0.5454, 0.04, 0.7869], ["O", 0.5126, 0.9292, 0.8982], ["O", 0.0426, 0.6901, 0.8443], ["O", 0.3307, 0.6637, 0.6658], ["O", 0.0968, 0.1199, 0.7971], ["Lu", 0.9703, 0.1475, 0.6992], ["O", 0.9749, 0.7763, 0.786], ["Lu", 0.932, 0.5679, 0.8078], ["Lu", 0.43, 0.5761, 0.8102], ["Lu", 0.5291, 0.7459, 0.8832], ["O", 0.3273, 0.0302, 0.9135], ["O", 0.8368, 0.6417, 0.9038], ["O", 0.5177, 0.5133, 0.9589], ["Lu", 0.3165, 0.8219, 0.9285], ["O", 0.6486, 0.8092, 0.6662], ["O", 0.6612, 0.2033, 0.73], ["O", 0.9919, 0.3371, 0.719], ["Lu", 0.6694, 0.1755, 0.6841], ["Lu", 0.2135, 0.026, 0.8244], ["O", 0.3167, 0.6412, 0.9008], ["O", 0.4591, 0.7757, 0.7239], ["Sc", 0.7371, 0.1054, 0.8076], ["Lu", 0.0496, 0.7299, 0.7447], ["O", 0.4862, 0.5198, 0.8995], ["Lu", 0.344, 0.3257, 0.6934], ["Lu", 0.1345, 0.5807, 0.8696], ["O", 0.1597, 0.6512, 0.7173], ["O", 0.2404, 0.4572, 0.8447], ["Lu", 0.3531, 0.5228, 0.9378], ["Sc", 0.9943, 0.778, 0.8769], ["Lu", 0.8654, 0.5579, 0.6853], ["Sc", 0.4947, 0.1657, 0.9411], ["Sc", 0.8123, 0.8206, 0.6913], ["Sc", 0.9875, 0.6255, 0.9352], ["Lu", 0.6382, 0.8228, 0.7501], ["Lu", 0.6427, 0.5117, 0.7505], ["Lu", 0.4577, 0.0759, 0.875], ["O", 0.8319, 0.6469, 0.9593], ["Lu", 0.9133, 0.9214, 0.8019], ["O", 0.4803, 0.4935, 0.6657], ["Lu", 0.2535, 0.5822, 0.7512], ["O", 0.2844, 0.9514, 0.7284], ["O", 0.8368, 0.1649, 0.6661], ["O", 0.3528, 0.1809, 0.8529], ["O", 0.6407, 0.1869, 0.8421], ["O", 0.4967, 0.0003, 0.6668], ["O", 0.3451, 0.1854, 0.9609], ["O", 0.815, 0.9643, 0.7222], ["O", 0.999, 0.4844, 0.9602], ["O", 0.9952, 0.9325, 0.8453], ["O", 0.6932, 0.3614, 0.6667], ["Lu", 0.142, 0.4834, 0.6871], ["O", 0.5057, 0.0008, 0.9579], ["O", 0.9754, 0.4453, 0.9], ["O", 0.125, 0.7331, 0.9009], ["O", 0.9723, 0.7974, 0.7105], ["O", 0.816, 0.6812, 0.6612], ["O", 0.4548, 0.317, 0.7378], ["O", 0.5903, 0.6357, 0.7772], ["O", 0.5037, 0.7635, 0.8385], ["O", 0.9851, 0.9938, 0.6679], ["O", 0.7347, 0.9352, 0.7921], ["Sc", 0.492, 0.6537, 0.6905], ["O", 0.3473, 0.6859, 0.96], ["Lu", 0.8452, 0.8238, 0.9351], ["Lu", 0.5422, 0.2955, 0.8186], ["O", 0.3658, 0.1613, 0.7895], ["O", 0.0125, 0.9365, 0.9033], ["O", 0.0483, 0.5527, 0.7726], ["O", 0.316, 0.4883, 0.7158], ["Lu", 0.8288, 0.281, 0.8697], ["Lu", 0.1768, 0.0971, 0.9292], ["Lu", 0.1542, 0.9836, 0.6925], ["O", 0.9986, 0.5111, 0.6621], ["O", 0.1458, 0.2213, 0.8949], ["O", 0.4946, 0.4471, 0.8327], ["O", 0.6869, 0.8459, 0.9587], ["O", 0.8396, 0.5336, 0.7329], ["Lu", 0.6852, 0.0025, 0.9317], ["O", 0.7152, 0.4244, 0.7895], ["Sc", 0.9407, 0.0502, 0.8788], ["O", 0.246, 0.4171, 0.7816], ["Lu", 0.9901, 0.3144, 0.935], ["Lu", 0.3404, 0.3636, 0.8688], ["Lu", 0.8621, 0.3578, 0.7496], ["O", 0.97, 0.4253, 0.837], ["O", 0.6532, 0.3399, 0.9595], ["O", 0.3191, 0.1559, 0.6667], ["O", 0.8256, 0.1664, 0.9608]]}, "definitions": "The barrier for holes is the channel's valence edge less the insulator's, and that for electrons is the insulator's conduction edge less the channel's. By our own rule, the glass's valence edge passes over one filled level for every 20 anions, which in oxides usually puts it 0.2 to 0.7 eV under the highest, and with nitrogen can put it further. Its conduction edge passes over up to as many empty levels that are spread over fewer than ten atoms.", "run_times": ["r²SCAN and HSE06 on the channel's crystal (4 atoms): 11 s on 16 vCPUs (Intel Xeon).", "melt, quench and vibrations of the glass with PET-MAD, 6 runs (100 atoms): 2,195 to 3,966 s each on 4 vCPUs (AMD EPYC).", "r²SCAN relaxation of the glass in the DFT code, 6 runs (100 atoms): 201 to 616 s each on 16 vCPUs (AMD EPYC, Intel Xeon).", "levels of the glass in the DFT code, once with HSE06 and twice with dielectric-dependent PBE0, 6 runs (100 atoms): 675 to 823 s each on 16 vCPUs (Intel Xeon).", "melt and quench of the insulator on the channel with PET-MAD, 10 runs (277 atoms): 797 to 1,746 s each on 16 vCPUs (AMD EPYC, Intel Xeon).", "r²SCAN relaxation of the stack in the DFT code, 10 runs (367 atoms): 353 to 829 s each on 16 vCPUs (AMD EPYC, Intel Xeon)."]}